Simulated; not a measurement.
{"formula": "Sr2Ca(BO3)2", "space_group": "R-3m", "property": "point defect", "of": {"defect": "Ni on Ca's site"}, "method": {"name": "r²SCAN supercell at one k-point, searched from several starting structures in PBEsol, corrected for its size, and set against HSE06's band edges", "program": "VASP 6.6.1, with our DFT code for the band edges and the permittivity, and pydefect 0.10.1 for the correction", "known_error": "Twenty-nine levels of Ti to Cu, nearly all in tetrahedral semiconductors, were 0.2 eV from measured ones on average, but both in gaps of over 3.5 eV were 0.8 too high; formation energies were 0.5 eV off for Schottky and Frenkel pairs, nearly all in halides, and a like calculation of neutral oxygen vacancies was 0.8 eV off."}, "notes": ["Charges from +2 to −2 were calculated, in a supercell of 66 atoms whose images lie 10.0 Å apart. There, at one mean-value k-point, away from Γ, VASP relaxed 27 defect structures with PBEsol, and then, with r²SCAN, the best at each charge that the defect held. A relaxation stops, often at its first step in the second functional, once it is predicted to gain under 4 meV more in the first or 8 meV in the second, and that gain is counted. One that runs out of steps may have up to 50 meV left. The size correction (after Kumagai and Oba) uses a static permittivity of 8.8 to 12.8 by axis.", "An electron that might trap itself beside it wasn't sought. Only the nearest neighbours are listed, so longer bonds may be left out.", "The remaining notes are on the crystal's structure and ground state.", "The gap in r²SCAN is typically 20 to 30% too narrow, by our tests."], "caution": "Some of these results are doubtful; see the notes after them.", "structure": {"cell": {"a": 5.293, "c": 17.506}, "sites": [["Sr", "6c", 0, 0, 0.2103], ["Ca", "3a", 0, 0, 0], ["B", "6c", 0, 0, 0.4224], ["O", "18h", 0.1504, 0.8496, 0.5773]], "relaxed_in": "r²SCAN", "starting_structure": "a calculated one from the Open Quantum Materials Database"}, "values": {"stable_charges": null, "transition_levels": null, "formation_energy_with_fermi_level_at_valence_band_top_eV": null, "formation_energy_with_fermi_level_in_mid_gap_eV": null}, "ground_state": {"method": "r²SCAN", "program": "our DFT code", "energy_above_hull_meV_per_atom": 30, "magnetic_order": "none"}, "notes_on_the_results": {"notes": ["The band edges are HSE06's, by our DFT code, 5.2 eV apart. Aligned by the mean electrostatic potential, HSE06's valence-band top lies 0.80 eV below r²SCAN's, and its conduction-band bottom 0.25 eV above r²SCAN's, whose gap is 4.17 eV with the supercell's settings. Unless it is said below, a deep level stays put while those edges move, so its depth changes by that edge's shift.", "The defect's levels aren't settled, since at a charge of +2, +1, −1 and −2 the whole cell rearranged. Started from the same rearrangement, the perfect supercell falls by 1.17 eV in PBEsol, so at the search's rough settings the crystal itself isn't stable.", "The study goes on without counting those runs of the defect, so none of the numbers below is settled. As the Fermi level rises through the gap, the defect's charge goes from +2 to +1, then 0, then −2. (+2/+1) lies 0.19 eV above the valence-band top and 5.03 eV below the conduction-band bottom. (+1/0) lies 0.60 eV above the valence-band top and 4.61 eV below the conduction-band bottom. (0/−2) lies 4.41 eV above the valence-band top and 0.81 eV below the conduction-band bottom. It takes more than one electron at once, but there the charge −1 lies 0.02 eV higher, so near that a negative U isn't shown.", "At a charge of 0, with two unpaired electrons and 87% of the atoms' spin on one Ni, it has 6 O at 2.13 Å, where Ca had 6 O at 2.29 Å. At a charge of +1, with three unpaired electrons and 65% of the atoms' spin on one Ni, it has 6 O at 2.03 to 2.12 Å, where Ca had 6 O at 2.29 Å. At a charge of +2, it has 6 O at 1.95 Å, where Ca had 6 O at 2.29 Å. At a charge of −2, it has 2 O at 1.87 Å, where Ca had 6 O at 2.29 Å (of which 4 O are now 2.88 to 3.55 Å away), and lies 1.5 Å off the site.", "Formation energy, not settled: 0.46 eV with the Fermi level in mid-gap (−0.33 eV at the valence-band top and −1.16 eV at the conduction-band bottom), under the conditions of growth that favour the defect most, with chemical potentials, counted from the elements at 0 K, of −1.23 eV for Ni and −5.84 eV for Ca, in equilibrium with solid Ca₃(BO₃)₂ from the Materials Project, solid Sr₃(BO₃)₂ from the Materials Project, solid NiO from the Materials Project and solid SrCaB₂O₅ (structure by analogy). Where the energy is below zero, the defect would form until it had moved the Fermi level. These energies put the crystal 30 meV per atom above its competing phases of other formulas, so it is taken as level with them, which narrows the chemical potentials' range or fixes them.", "At a charge of −2 the defect can capture a hole from the valence-band top, which frees 4.39 eV. Its luminescence isn't settled, since its levels aren't, so these numbers are only for information. The atoms then move, by 6.9 amu^½ Å in mass-weighted distance, and give 1.67 eV to phonons, so the emission peaks at 2.72 eV. Of that relaxation, 0.48 eV is the correction for the cell's size, mostly for the ions' polarisation beyond it. The motion and its forces are only those within the cell. By the forces that set off that motion, the phonons' mean energy is 52 meV, and so the Huang–Rhys factor is 32. That makes the band 0.70 eV wide at half its height in the cold, and 0.79 eV at 300 K. The two states' parabolas cross 1.1 eV up, which is the classical barrier to capture without light. Any error in HSE06's gap passes into these energies. This capture is at the level (−1/−2), 4.39 eV above the valence-band top and 0.83 eV below the conduction-band bottom. That isn't among the levels above, since the state at a charge of −1 misses being stable by 0.02 eV where it comes nearest. In that state, with one unpaired electron and 91% of the atoms' spin on one Ni, it has 3 O at 1.89 to 2.02 Å, where Ca had 6 O at 2.29 Å (of which 3 O are now 3.03 to 3.14 Å away), and lies 1.1 Å off the site.", "At a charge of +2, +1, 0, −1 and −2 at least one starting structure didn't settle, or rearranged the whole cell, and is left out. Where Ni has a partly filled d or f shell, its levels are less sure, since r²SCAN misplaces such a shell. That near the valence-band top, and at so high a charge, (+2/+1) may not lie in the gap at all, given the error of the correction for the cell's size.", "These further numbers aren't settled. States at a charge of +2, +1 and −2 aren't counted, since the whole cell rearranged. If they are counted, then by r²SCAN's own states, at +2, +1, 0, −1 and −2, (+2/+1) lies 0.45 eV above the valence-band top, (+1/0) lies 1.23 eV above the valence-band top and (0/−2) lies 1.68 eV below the conduction-band bottom. A rearranged cell's energy may include the 1.17 eV that the perfect supercell gains too.", "The remaining notes are on the crystal's structure and ground state.", "Another structure of this formula, one from OQMD in space group C2/m, lies 27 meV per atom below the crystal."]}, "run_times": {"this_property": ["Our DFT code, r²SCAN single point (11 atoms, 108 k-points): 6 s on 4 vCPUs (AMD EPYC).", "Our DFT code, HSE06 single point with band energies (11 atoms, 50 k-points, bands at 1 k-point): 22 s on 16 vCPUs (AMD EPYC).", "Our DFT code, r²SCAN single point with band energies (11 atoms, 196 k-points, bands at 4 k-points): 11 s on 4 vCPUs (AMD EPYC).", "Our DFT code, r²SCAN DFPT Γ-point phonons, permittivity and Born charges with their ground state (11 atoms, 108 k-points, further k-points of its own for the field's response): 19 s on 16 vCPUs (AMD EPYC).", "pydefect, finite-size charge corrections, 28 runs: 1 to 6 s each on 4 vCPUs, summing to 69 s.", "Its runs, timed or not, include those on the perfect crystal, and any on an element, but not those behind its hull of competing phases."]}}